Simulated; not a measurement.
{"formula": "Li6NI3", "space_group": "I4/m", "property": "spin–orbit splittings at the band edges", "method": {"name": "r²SCAN with spin–orbit coupling", "program": "dft", "known_error": "In our tests on 11 semiconductors with no atom heavier than tellurium, r²SCAN's split-off energies were typically 5% under the measured ones (in Carrier and Wei, arXiv:cond-mat/0403409), while its gaps are usually too narrow, and its spin splittings have had only one test against measurement (Sakano et al., arXiv:1205.3005)."}, "notes": ["The bands, and so the gap, were made self-consistent with spin–orbit coupling, with no atom moved.", "The crystal has an inversion, which with time reversal keeps every level twofold, so no band's spins are split.", "Coordinates of k are in the reciprocal axes of the conventional cell.", "The remaining notes are on the crystal's structure and ground state.", "The gap in r²SCAN is typically 20 to 30% too narrow, by our tests."], "caution": "The crystal's structure or ground state is in some doubt; see the notes after the results.", "values": {"r²SCAN_gap_without_the_coupling_eV": 3.13, "r²SCAN_gap_with_the_coupling_eV": 3.13, "valence_top_at": "zone-boundary point k = (0.5, 0.5, 0)", "conduction_bottom_at": "Γ", "valence_spin_splitting_meV": 0, "valence_spin_splitting_coefficient_α_eV_Å": 0, "conduction_spin_splitting_meV": 0, "conduction_spin_splitting_coefficient_α_eV_Å": 0}, "structure": {"cell": {"a": 6.713, "c": 9.568}, "sites": [["Li", "4e", 0, 0, 0.2007], ["Li", "8h", 0.1163, 0.2629, 0], ["N", "2a", 0, 0, 0], ["I", "2b", 0, 0, 0.5], ["I", "4d", 0, 0.5, 0.25]], "relaxed_in": "r²SCAN", "starting_structure": "a calculated one from the Materials Project"}, "ground_state": {"method": "r²SCAN", "program": "dft", "energy_above_hull_meV_per_atom": 15, "magnetic_order": "none"}, "notes_on_the_results": {"notes": ["Without the coupling, neither edge is a threefold level that lies clear of the other bands, so no split-off energy is given.", "The remaining notes are on the crystal's structure and ground state.", "The crystal's relaxation began in space group Cm with 10 atoms in the primitive cell, and ended within 0.03 Å of the higher symmetry of space group I4/m.", "The competing phase LiI in space group P6_3mc has its ions in tetrahedra, and isn't the usual form, which is rock salt."]}, "run_times": {"this_property": ["r²SCAN+SOC single point with band energies (10 atoms, 48 k-points, with a search for the band edges over many further k-points): 16 s on 16 vCPUs (Intel Xeon)."]}}